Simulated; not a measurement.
{"subject": "A step of wet etching: the Ge–Ge bond of Ge(GeH₃)₂(OH)–GeH₃, attacked in water by HF₂⁻ with NH₄⁺, with 3 further water molecules", "context": "The cluster is a free molecule that stands for one site of germanium, with no lattice to hold it. The etchant is met in buffered HF. Clusters and etchants are crossed systematically, so this needn't be a workable etch, and one step's rate isn't a film's etch rate.", "cluster_smiles": "[OH][Ge:1]([GeH3])([GeH3])[GeH3:2]", "etchant_smiles": "[F-:3].F.[NH4+]", "numbered_atoms": "1 is the centre, 2 leaves it, and 3 or an atom like it attacks. Protons on N, O, S and halogens are free to move, so the names are of the starting forms.", "total_charge": 0, "method": {"search": "A learned potential (OrbMol-v2), with a correction for the solvent that we fitted to DFT, searched at random for the complexes, intermediates and saddles, with protons passing directly or by way of the other molecules. It kept only paths on which the named etchant breaks the named bond, though a water may bind the centre too, and which leave the cluster's other bonds whole. So an attack by another of the molecules, on another bond or on a capping group may be faster. Most of that search ran on a quicker network that we taught to copy the potential, which then refined the lowest. All structures are closed shells, so no path by way of radicals, or of the solid's own electrons and holes, was searched.", "structures_and_vibrations": "B3LYP-D4 in PySCF, in a C-PCM continuum of water with SMD's radii (but at least 2 Å for metals), then converged the lowest candidates, followed each saddle downhill to both its ends by relaxations in short steps, and gave the vibrations, by differences of its forces. Its basis is def2-SVP on H to F, and def2-TZVP on heavier atoms without the main groups' f functions, with diffuse functions on N, chalcogens and halogens. Every structure, vibration and energy here is from DFT or beyond. ", "energies": "Final energies are single points by PySCF, in the def2-TZVPD basis with density fitting, in SMD's continuum of water at 25 °C, with SMD18's radii for Br and I and at least 2 Å for each metal. Elements past Kr have def2's scalar-relativistic core potentials, and there is no other relativity, no spin–orbit coupling and no counterpoise correction. The second continuum is C-PCM, with 1.2 times the van der Waals radii (1.32 Å for H, and at least 2.4 Å for metals) and no surface tensions. The values in a vacuum are on the same structures. There most ions with two or more negative charges don't bind their last electrons, which only the basis holds in. CCSD(T) is a composite estimate of its basis limit in a vacuum, with ωB97M-V's solvation energy added: Hartree–Fock in quadruple zeta, MP2's correlation extrapolated from triple and quadruple zeta (both by PySCF), and Psi4's DLPNO-CCSD(T) less its local MP2 in triple zeta, with its normal cut-offs, but for a tight one on pairs and looser ones on triples. The bases are jun-cc-pV(n+d)Z for H, B to F and Al to Cl, cc-pwCVnZ for the d block, and aug-cc-pwCVnZ less its highest diffuse shell for the heavier p block, with core potentials from Cu on. The d block's outer cores and the heavier p block's d shells are correlated, and other cores are frozen. On 14 small reactions of ours, the local approximation was 0.014 eV (0.6% of their mean size) from canonical CCSD(T) on average, and at most 0.04 eV (3%), and bound every complex a little too weakly.", "charges_and_bond_orders": "Charges, Wiberg's bond orders (both in intrinsic atomic orbitals) and frontier levels are ωB97M-V's in SMD. Atoms are numbered by their lines in that point's own structure, and angles are in degrees.", "free_energies": "A free energy adds to each method's energy the zero-point and thermal terms of a rigid rotor and harmonic oscillator, with Grimme's free-rotor entropy for soft modes, at 1 mol/L. Each state is the lowest arrangement that was found for it, with no symmetry number or entropy of conformers, so values are for one bond. Changes of conformer and of hydrogen bonds, the moves of protons away from an intermediate's centre or within the reactants' and products' complexes, and a metal's uptake of water are all taken to be fast.", "barriers_and_rates": "The barrier is the largest rise in free energy along the path, from the separate reactants, their complex, or any intermediate that is reached before that rise's top. B3LYP-D4, with estimated thermal terms, judges which minima off the path are so reached. But where such a minimum seemed deep enough to raise the barrier, and its way in lay within about 30 kJ/mol of that top, ωB97M-V at 25 °C settles it for all methods. Every method's barrier is along the path that is lowest by ωB97M-V, which needn't be its own lowest. Rates are Eyring's, with no tunnelling or recrossing. The continuum is that of pure water at 25 °C at every temperature, which is a rough stand-in for a hot or concentrated bath, and its own entropy is counted in the energy. Bringing molecules together costs a gas's entropy here, so a barrier from the separate reactants probably grows too fast with temperature, by roughly 15 kJ/mol in 100 K, and these rates give no reliable activation energy."}, "known_errors": "These calculations missed their check against measurements, in every method. On 31 measured rates of molecules in water, ωB97M-V's barriers are 13 kJ/mol (17%) off on average, which is over a hundredfold in rate. It orders 49 of 53 clearly different pairs of molecules' rates rightly, but its differences are about as far off as the measured ones are large. Against 19 etch rates of Si, Ge and their compounds, each taken as one site's barrier, it's 27 kJ/mol (30%) off, and orders only 16 of 21 clear pairs rightly, so it doesn't predict selectivities. Its 22 activation energies are 30 kJ/mol (51%) too low on average. No molecule tested an oxidation, fluoride's attack on Si, or any bond of Si or Ge but Si–O, and nothing tested HfO₂, ZrO₂, a low-k film or any III–V compound but AlN. For bonds of Ge, ωB97M-V rightly makes SiGe slower than Si in TMAH, but with a barrier 40 kJ/mol (46%) too high. That of Ge in H₂O₂ is 57 (83%) too high, which wrongly makes it slower than Si there, though it really etches far faster. In our own tests, three new searches in place of the one, with an earlier and less thorough way of following them up, moved 102 barriers by 4 kJ/mol (6%) on average, 13 of them by over 10, and by at most 26. Converging and vibrating the structures again in a triple-zeta basis on every atom moved 21 smaller cases' barriers by 1.2 kJ/mol (1.4%) on average, and by at most 4. The forces leave out the grid's response. Adding it, on a finer grid, moved 34 structures' free energies by 0.3 kJ/mol on average (0.4% of a typical barrier), and by at most 3.", "separate_reactants": {"about": "The zero of every level is the cluster alone at 1 mol/L, and the etchant together with its waters at 1 mol/L, each in the continuum. That leaves out the coming together of HF₂⁻ and NH₄⁺ from a dilute bath, whose free energy is +11 kJ/mol by ωB97M-V at 1 mol/L, from three waters round each.", "cluster": {"centre": "Ge2", "centre's_charge": 0.46, "centre's_neighbours": [{"atoms": "Ge2–Ge5", "group": "GeH₃, which leaves", "length_ang": 2.448, "bond_order": 0.95, "charge": 0.26}, {"atoms": "Ge2–O1", "group": "OH", "length_ang": 1.853, "bond_order": 0.73, "charge": -0.89, "hydrogen_bonds_accepted": 0, "angle_from_the_leaving_atom": 108}, {"atoms": "Ge2–Ge3", "group": "GeH₃", "length_ang": 2.44, "bond_order": 0.97, "charge": 0.28, "angle_from_the_leaving_atom": 113}, {"atoms": "Ge2–Ge4", "group": "GeH₃", "length_ang": 2.448, "bond_order": 0.95, "charge": 0.26, "angle_from_the_leaving_atom": 112}], "highest_filled_eV": -8.948, "lowest_empty_eV": 0.971}, "etchant_with_its_waters": {"molecules": "HF₂⁻ + NH₄⁺ + 3 H₂O", "highest_filled_eV": -11.541}}, "mechanism": "direct: no adduct of the new group was found to lie on the path", "lowest_path_found": [{"point": "the reactants' complex", "molecules": "Ge₄H₁₀O + HF₂⁻ + NH₄⁺ + 3 H₂O", "free_energy_at_25_C_kJ_per_mol": {"ωB97M-V": 18.2, "PBE0-D3(BJ)": 13.0, "r²SCAN-D4": 15.2, "LC-ωPBE-D3(BJ)": 15.1, "ωB97M-V in C-PCM": 29.0}, "energy_without_thermal_terms_by_ωB97M-V_kJ_per_mol": -43.1, "centre": "Ge2", "centre's_charge": 0.44, "centre's_neighbours": [{"atoms": "Ge2–Ge5", "group": "GeH₃, which leaves", "length_ang": 2.454, "bond_order": 0.95, "charge": 0.25}, {"atoms": "Ge2–O1", "group": "OH", "length_ang": 1.852, "bond_order": 0.73, "charge": -0.86, "hydrogen_bonds_accepted": 1, "angle_from_the_leaving_atom": 107}, {"atoms": "Ge2–Ge3", "group": "GeH₃", "length_ang": 2.445, "bond_order": 0.96, "charge": 0.27, "angle_from_the_leaving_atom": 112}, {"atoms": "Ge2–Ge4", "group": "GeH₃", "length_ang": 2.445, "bond_order": 0.97, "charge": 0.28, "angle_from_the_leaving_atom": 113}]}, {"point": "saddle 1", "what": "Between the two ends of its descents, Ge2–F6 forms, Ge2–Ge5 breaks and H22 moves from O11 to F7.", "unstable_mode_per_cm": "37i", "that_mode_mostly_changes": ["Ge2–Ge5"], "free_energy_at_25_C_kJ_per_mol": {"ωB97M-V": 128.1, "PBE0-D3(BJ)": 130.2, "r²SCAN-D4": 126.1, "LC-ωPBE-D3(BJ)": 147.1, "ωB97M-V in C-PCM": 133.8}, "energy_without_thermal_terms_by_ωB97M-V_kJ_per_mol": 68.1, "centre": "Ge2", "centre's_charge": 0.95, "centre's_neighbours": [{"atoms": "Ge2–Ge5", "group": "GeH₃, which leaves", "length_ang": 3.767, "bond_order": 0.06, "charge": -0.39}, {"atoms": "Ge2–O1", "group": "OH", "length_ang": 1.829, "bond_order": 0.71, "charge": -0.84, "hydrogen_bonds_accepted": 1, "angle_from_the_leaving_atom": 64}, {"atoms": "Ge2–Ge3", "group": "GeH₃", "length_ang": 2.451, "bond_order": 0.93, "charge": 0.28, "angle_from_the_leaving_atom": 94}, {"atoms": "Ge2–Ge4", "group": "GeH₃", "length_ang": 2.453, "bond_order": 0.93, "charge": 0.26, "angle_from_the_leaving_atom": 76}, {"atoms": "Ge2–F6", "group": "F", "length_ang": 1.834, "bond_order": 0.56, "charge": -0.58, "hydrogen_bonds_accepted": 1, "angle_from_the_leaving_atom": 156}], "other_changing_bonds": [{"atoms": "F7–H22", "length_ang": 1.053, "bond_order": 0.5}, {"atoms": "O11–H22", "length_ang": 1.332, "bond_order": 0.32}]}, {"point": "intermediate 1", "what": "an intermediate with the bond broken and a new group on the centre", "molecules": "Ge₃H₇OF + GeH₃⁻ + HF + NH₄⁺ + 3 H₂O", "free_energy_at_25_C_kJ_per_mol": {"ωB97M-V": 118.9, "PBE0-D3(BJ)": 117.6, "r²SCAN-D4": 112.2, "LC-ωPBE-D3(BJ)": 134.5, "ωB97M-V in C-PCM": 132.0}, "energy_without_thermal_terms_by_ωB97M-V_kJ_per_mol": 66.6, "centre": "Ge2", "centre's_charge": 0.92, "centre's_neighbours": [{"atoms": "Ge2–Ge5", "group": "GeH₃, which leaves", "length_ang": 4.344, "bond_order": 0, "charge": -0.4}, {"atoms": "Ge2–O1", "group": "OH", "length_ang": 1.805, "bond_order": 0.8, "charge": -0.82, "hydrogen_bonds_accepted": 1, "angle_from_the_leaving_atom": 46}, {"atoms": "Ge2–Ge3", "group": "GeH₃", "length_ang": 2.451, "bond_order": 0.94, "charge": 0.29, "angle_from_the_leaving_atom": 69}, {"atoms": "Ge2–Ge4", "group": "GeH₃", "length_ang": 2.447, "bond_order": 0.95, "charge": 0.3, "angle_from_the_leaving_atom": 150}, {"atoms": "Ge2–F6", "group": "F", "length_ang": 1.864, "bond_order": 0.51, "charge": -0.57, "hydrogen_bonds_accepted": 2, "angle_from_the_leaving_atom": 95}]}, {"point": "saddle 2", "what": "Between the two ends of its descents, H12 moves from O1 to Ge5 and H22 moves from F7 to O1.", "unstable_mode_per_cm": "488i", "that_mode_mostly_changes": ["Ge5–H12", "O1–H12"], "free_energy_at_25_C_kJ_per_mol": {"ωB97M-V": 125.7, "PBE0-D3(BJ)": 127.3, "r²SCAN-D4": 115.1, "LC-ωPBE-D3(BJ)": 140.3, "ωB97M-V in C-PCM": 140.8}, "energy_without_thermal_terms_by_ωB97M-V_kJ_per_mol": 76.9, "centre": "Ge2", "centre's_charge": 0.91, "centre's_neighbours": [{"atoms": "Ge2–Ge5", "group": "GeH₃, which leaves", "length_ang": 4.207, "bond_order": 0, "charge": -0.24}, {"atoms": "Ge2–O1", "group": "OH₂", "length_ang": 1.851, "bond_order": 0.69, "charge": -0.73, "hydrogen_bonds_accepted": 0, "angle_from_the_leaving_atom": 42}, {"atoms": "Ge2–Ge3", "group": "GeH₃", "length_ang": 2.451, "bond_order": 0.94, "charge": 0.32, "angle_from_the_leaving_atom": 150}, {"atoms": "Ge2–Ge4", "group": "GeH₃", "length_ang": 2.451, "bond_order": 0.94, "charge": 0.32, "angle_from_the_leaving_atom": 71}, {"atoms": "Ge2–F6", "group": "F", "length_ang": 1.838, "bond_order": 0.56, "charge": -0.57, "hydrogen_bonds_accepted": 2, "angle_from_the_leaving_atom": 87}], "other_changing_bonds": [{"atoms": "O1–H12", "length_ang": 1.136, "bond_order": 0.5}, {"atoms": "O1–H22", "length_ang": 1.071, "bond_order": 0.58}, {"atoms": "Ge5–H12", "length_ang": 1.967, "bond_order": 0.4}, {"atoms": "F7–H22", "length_ang": 1.343, "bond_order": 0.25}]}, {"point": "the products' complex", "molecules": "Ge₃H₇OF + GeH₄ + F⁻ + NH₄⁺ + 3 H₂O", "free_energy_at_25_C_kJ_per_mol": {"ωB97M-V": 10.6, "PBE0-D3(BJ)": 28.6, "r²SCAN-D4": 15.8, "LC-ωPBE-D3(BJ)": 15.5, "ωB97M-V in C-PCM": 26.8}, "energy_without_thermal_terms_by_ωB97M-V_kJ_per_mol": -40.2, "centre": "Ge2", "centre's_charge": 0.94, "centre's_neighbours": [{"atoms": "Ge2–Ge5", "group": "GeH₄, which leaves", "length_ang": 4.07, "bond_order": 0, "charge": 0.39}, {"atoms": "Ge2–O1", "group": "OH", "length_ang": 1.803, "bond_order": 0.79, "charge": -0.83, "hydrogen_bonds_accepted": 1}, {"atoms": "Ge2–Ge3", "group": "GeH₃", "length_ang": 2.447, "bond_order": 0.94, "charge": 0.29}, {"atoms": "Ge2–Ge4", "group": "GeH₃", "length_ang": 2.451, "bond_order": 0.93, "charge": 0.28}, {"atoms": "Ge2–F7", "group": "F", "length_ang": 1.842, "bond_order": 0.55, "charge": -0.59, "hydrogen_bonds_accepted": 1}]}], "barrier": {"at_25_C_kJ_per_mol": {"ωB97M-V": 128.1, "PBE0-D3(BJ)": 130.2, "r²SCAN-D4": 126.1, "LC-ωPBE-D3(BJ)": 147.1, "ωB97M-V in C-PCM": 140.8}, "range_over_the_methods_kJ_per_mol": 21.0, "that_range_as_percent_of_ωB97M-V's_barrier": 16, "by_ωB97M-V_it_runs": "from the separate reactants to saddle 1", "its_parts_by_ωB97M-V_kJ_per_mol": {"energy_in_a_vacuum": 75.7, "the_continuum": -7.6, "zero_point_energy": 4.1, "thermal_enthalpy": -1.0, "minus_T_times_entropy": 56.9}, "the_same_rise_by_the_structures'_B3LYP-D4_kJ_per_mol": 139.7}, "rates": [{"celsius": 25, "barrier_by_ωB97M-V_kJ_per_mol": 128.1, "log10_of_the_rate_per_second_with_1_mol_per_L_of_etchant_with_its_parts_together": {"ωB97M-V": -9.6, "PBE0-D3(BJ)": -10.0, "r²SCAN-D4": -9.3, "LC-ωPBE-D3(BJ)": -13.0, "ωB97M-V in C-PCM": -11.9}}, {"celsius": 80, "barrier_by_ωB97M-V_kJ_per_mol": 138.9, "log10_of_the_rate_per_second_with_1_mol_per_L_of_etchant_with_its_parts_together": {"ωB97M-V": -7.7, "PBE0-D3(BJ)": -8.0, "r²SCAN-D4": -7.4, "LC-ωPBE-D3(BJ)": -10.5, "ωB97M-V in C-PCM": -9.5}}], "another_path": {"mechanism": "associative: the centre takes a new group, and the bond breaks afterwards", "points": ["the reactants' complex", {"point": "held point 1", "what": "No lower saddle was found for this part, in which Ge2–F6 forms. In its place this is the structure relaxed with Ge2–F6 held apart, from which DFT falls to the bonded side when it's let go.", "force_left_on_that_bond_eV_per_ang": 0.14, "free_energy_at_25_C_kJ_per_mol": {"ωB97M-V": 85.7, "PBE0-D3(BJ)": 87.4, "r²SCAN-D4": 89.3, "LC-ωPBE-D3(BJ)": 81.7, "ωB97M-V in C-PCM": 102.0}, "energy_without_thermal_terms_by_ωB97M-V_kJ_per_mol": 26.8, "centre": "Ge2", "centre's_charge": 0.42, "centre's_neighbours": [{"atoms": "Ge2–Ge5", "group": "GeH₃, which leaves", "length_ang": 2.444, "bond_order": 0.96, "charge": 0.28}, {"atoms": "Ge2–O1", "group": "OH", "length_ang": 1.889, "bond_order": 0.66, "charge": -0.79, "hydrogen_bonds_accepted": 2, "angle_from_the_leaving_atom": 105}, {"atoms": "Ge2–Ge3", "group": "GeH₃", "length_ang": 2.444, "bond_order": 0.97, "charge": 0.28, "angle_from_the_leaving_atom": 115}, {"atoms": "Ge2–Ge4", "group": "GeH₃", "length_ang": 2.445, "bond_order": 0.96, "charge": 0.29, "angle_from_the_leaving_atom": 116}, {"atoms": "Ge2–F6", "group": "F", "length_ang": 3.365, "bond_order": 0, "charge": -0.82, "hydrogen_bonds_accepted": 1, "angle_from_the_leaving_atom": 70}]}, {"point": "intermediate 2", "what": "an adduct", "molecules": "Ge₄H₁₀OF⁻ + HF + NH₄⁺ + 3 H₂O", "free_energy_at_25_C_kJ_per_mol": {"ωB97M-V": 49.1, "PBE0-D3(BJ)": 54.5, "r²SCAN-D4": 51.2, "LC-ωPBE-D3(BJ)": 47.6, "ωB97M-V in C-PCM": 60.7}, "energy_without_thermal_terms_by_ωB97M-V_kJ_per_mol": -3.9, "centre": "Ge2", "centre's_charge": 0.46, "centre's_neighbours": [{"atoms": "Ge2–Ge5", "group": "GeH₃, which leaves", "length_ang": 2.44, "bond_order": 0.96, "charge": 0.28}, {"atoms": "Ge2–O1", "group": "OH", "length_ang": 2.143, "bond_order": 0.37, "charge": -0.78, "hydrogen_bonds_accepted": 2, "angle_from_the_leaving_atom": 91}, {"atoms": "Ge2–Ge3", "group": "GeH₃", "length_ang": 2.439, "bond_order": 0.96, "charge": 0.27, "angle_from_the_leaving_atom": 120}, {"atoms": "Ge2–Ge4", "group": "GeH₃", "length_ang": 2.438, "bond_order": 0.96, "charge": 0.27, "angle_from_the_leaving_atom": 119}, {"atoms": "Ge2–F6", "group": "F", "length_ang": 2.056, "bond_order": 0.32, "charge": -0.67, "hydrogen_bonds_accepted": 1, "angle_from_the_leaving_atom": 90}]}, {"point": "held point 2", "what": "No lower saddle was found for this part, in which Ge2–Ge5 breaks. In its place this is the structure relaxed with Ge2–Ge5 held apart, from which DFT falls to the bonded side when it's let go.", "force_left_on_that_bond_eV_per_ang": 0.08, "free_energy_at_25_C_kJ_per_mol": {"ωB97M-V": 134.1, "PBE0-D3(BJ)": 142.9, "r²SCAN-D4": 135.2, "LC-ωPBE-D3(BJ)": 155.9, "ωB97M-V in C-PCM": 148.1}, "energy_without_thermal_terms_by_ωB97M-V_kJ_per_mol": 75.1, "centre": "Ge2", "centre's_charge": 0.92, "centre's_neighbours": [{"atoms": "Ge2–Ge5", "group": "GeH₃, which leaves", "length_ang": 3.997, "bond_order": 0.05, "charge": -0.44}, {"atoms": "Ge2–O1", "group": "OH", "length_ang": 1.844, "bond_order": 0.72, "charge": -0.81, "hydrogen_bonds_accepted": 2, "angle_from_the_leaving_atom": 162}, {"atoms": "Ge2–Ge3", "group": "GeH₃", "length_ang": 2.451, "bond_order": 0.94, "charge": 0.3, "angle_from_the_leaving_atom": 86}, {"atoms": "Ge2–Ge4", "group": "GeH₃", "length_ang": 2.453, "bond_order": 0.94, "charge": 0.28, "angle_from_the_leaving_atom": 69}, {"atoms": "Ge2–F6", "group": "F", "length_ang": 1.831, "bond_order": 0.56, "charge": -0.57, "hydrogen_bonds_accepted": 1, "angle_from_the_leaving_atom": 70}]}, "intermediate 1", "saddle 2", "the products' complex"], "barrier_at_25_C_kJ_per_mol": {"ωB97M-V": 134.1, "PBE0-D3(BJ)": 142.9, "r²SCAN-D4": 135.2, "LC-ωPBE-D3(BJ)": 155.9, "ωB97M-V in C-PCM": 148.1}}, "net_reaction": {"about": "That bond's reaction with the neutral reagent, between separate molecules in the continuum with no explicit water, each at 1 mol/L but for water, which is pure. Against eight measured equilibria, ωB97M-V's net reactions are 28 kJ/mol (109%) too favourable for the four in which HF replaces a borate's OH, and 6 (47%) off on average for the rest. Against the NBS tables (Wagman et al., J. Phys. Chem. Ref. Data 11, Suppl. 2, 1982), ωB97M-V in SMD hydrates a lone HF 14 kJ/mol (43%) too weakly, and a water 4 kJ/mol (16%) too strongly, which by itself makes the side with HF too high.", "smiles": "F + [OH][Ge]([GeH3])([GeH3])[GeH3] >> [GeH4] + [OH][Ge]([F])([GeH3])[GeH3]", "free_energy_at_25_C_kJ_per_mol": {"ωB97M-V": -46.5, "PBE0-D3(BJ)": -30.5, "r²SCAN-D4": -45.5, "LC-ωPBE-D3(BJ)": -39.6, "CCSD(T)": -34.5, "ωB97M-V in C-PCM": -42.4}, "energy_without_thermal_terms_by_ωB97M-V_kJ_per_mol": -36.5}, "other_saddles_or_held_points": {"about": "These are the structures' own B3LYP-D4 energies, with no thermal terms, above the reactants' complex. None is on the paths above.", "list": [{"between": ["the reactants' complex", "an adduct"], "is_a_saddle": false, "energy_kJ_per_mol": 65.9, "changing_bonds_ang": ["Ge–F 3.37"]}, {"between": ["intermediate 1", "an intermediate with the bond broken and a new group on the centre"], "is_a_saddle": true, "energy_kJ_per_mol": 123.1, "changing_bonds_ang": ["O–H 1.24", "O–H 1.18"]}, {"between": ["the products' complex", "an intermediate with the bond broken and a new group on the centre"], "is_a_saddle": true, "energy_kJ_per_mol": 127.0, "changing_bonds_ang": ["O–H 1.13", "Ge–H 1.98"]}, {"between": ["the reactants' complex", "an intermediate with the bond broken and a new group on the centre"], "is_a_saddle": true, "energy_kJ_per_mol": 141.5, "changing_bonds_ang": ["O–H 1.07", "Ge–Ge 3.73", "Ge–F 1.82", "F–H 1.33"]}]}, "starts_in_the_search": 9541, "series": ["Ge–GeH₃, with OH or GeH₃ on the centre, in which what changes is the number of GeH₃ groups on the centre", "Ge(OH)–GeH₃, with SiH₃ or GeH₃ on the centre, in which what changes is the number of GeH₃ groups on the centre", "M(OH) with three M′H₃ groups, one of which leaves, in which what changes is the elements M and M′", "Ge(GeH₃)₂(OH)–GeH₃ with each etchant"], "structures_ang": {"the separate cluster": ["O 1.808 0.984 -0.810", "Ge 0.306 0.133 -0.140", "Ge 0.783 -2.222 -0.567", "Ge 0.159 0.662 2.246", "Ge -1.631 0.958 -1.389", "H 1.740 1.945 -0.694", "H 2.061 -2.662 0.175", "H -0.398 -3.080 -0.070", "H 0.976 -2.472 -2.077", "H 1.419 0.174 2.992", "H 0.029 2.186 2.452", "H -1.077 -0.023 2.864", "H -1.779 2.484 -1.209", "H -2.918 0.277 -0.878", "H -1.479 0.656 -2.895"], "the reactants' complex": ["O 1.608 0.872 -0.015", "Ge 0.864 0.354 1.599", "Ge 1.530 2.031 3.249", "Ge 1.850 -1.854 1.959", "Ge -1.568 0.296 1.280", "F -1.297 2.246 -2.878", "F -1.140 0.001 -3.351", "N 0.958 -1.059 -1.908", "O 0.279 3.126 -0.864", "O -2.714 -1.632 -1.926", "O -0.714 -2.964 -0.575", "H 1.169 1.700 -0.332", "H 3.067 2.127 3.346", "H 0.975 3.417 2.857", "H 0.971 1.655 4.638", "H 2.535 -2.325 0.660", "H 2.900 -1.823 3.088", "H 0.754 -2.871 2.337", "H -2.266 1.287 2.236", "H -1.920 0.688 -0.168", "H -2.131 -1.114 1.558", "H -1.229 1.199 -3.099", "H 0.495 -1.830 -1.382", "H 1.759 -1.421 -2.432", "H 1.271 -0.321 -1.228", "H 0.255 -0.649 -2.558", "H -0.306 3.392 -0.138", "H -0.327 2.820 -1.578", "H -3.166 -1.072 -1.277", "H -2.178 -1.001 -2.465", "H -0.789 -2.744 0.366", "H -1.495 -2.530 -1.000"], "saddle 1": ["O -0.730 1.756 0.500", "Ge 0.605 1.760 -0.749", "Ge 1.805 3.897 -0.711", "Ge 1.733 -0.403 -1.008", "Ge 1.599 0.807 2.757", "F -0.520 1.877 -2.193", "F -0.945 -3.714 -0.449", "N -0.814 -2.114 1.905", "O -1.012 -0.560 -3.428", "O -2.484 -0.259 0.583", "O -2.228 -1.986 -1.475", "H -0.253 1.592 1.355", "H 2.305 4.209 -2.133", "H 2.997 3.768 0.250", "H 0.846 4.998 -0.229", "H 2.011 -0.623 -2.508", "H 0.843 -1.526 -0.465", "H 3.060 -0.343 -0.235", "H 3.191 0.916 2.702", "H 1.594 -0.802 2.762", "H 1.502 0.933 4.349", "H -1.493 -2.957 -0.935", "H -1.491 -1.400 1.551", "H 0.081 -1.653 2.139", "H -0.675 -2.818 1.157", "H -1.189 -2.569 2.745", "H -0.126 -0.903 -3.624", "H -0.850 0.327 -3.047", "H -1.887 0.537 0.510", "H -3.344 0.067 0.886", "H -2.382 -1.313 -0.761", "H -1.748 -1.501 -2.200"], "intermediate 1": ["O 0.149 0.689 1.032", "Ge 0.933 1.263 -0.489", "Ge 3.372 1.040 -0.406", "Ge -0.381 3.168 -1.285", "Ge 2.172 -1.374 2.734", "F 0.454 -0.108 -1.658", "F -2.400 -2.771 0.252", "N 0.294 -2.529 -0.131", "O -2.124 0.023 -2.625", "O -2.491 1.041 1.435", "O -3.350 -0.709 -0.359", "H 0.697 0.019 1.538", "H 3.718 -0.455 -0.346", "H 3.883 1.773 0.843", "H 3.953 1.679 -1.679", "H -1.850 2.947 -0.892", "H -0.233 3.246 -2.812", "H 0.170 4.443 -0.626", "H 3.126 -2.577 2.294", "H 1.888 -1.933 4.202", "H 3.358 -0.398 3.164", "H -2.857 -1.789 -0.039", "H 0.751 -2.179 0.737", "H 0.416 -1.811 -0.863", "H -0.728 -2.673 0.040", "H 0.735 -3.408 -0.419", "H -1.180 -0.003 -2.365", "H -2.295 0.951 -2.846", "H -1.510 0.933 1.332", "H -2.673 1.945 1.135", "H -3.068 -0.026 0.321", "H -2.931 -0.419 -1.220"], "saddle 2": ["O 0.129 1.413 0.782", "Ge 1.376 1.439 -0.587", "Ge 0.660 3.148 -2.192", "Ge 3.563 1.075 0.458", "Ge 0.840 -0.532 3.091", "F 0.958 -0.161 -1.389", "F -2.198 1.139 0.206", "N -0.537 -2.265 -0.011", "O -2.418 -2.552 -2.131", "O -1.824 0.122 -2.224", "O -2.468 -1.050 1.644", "H 0.379 0.722 1.648", "H 1.468 4.422 -1.903", "H -0.843 3.389 -1.998", "H 0.964 2.613 -3.600", "H 3.666 2.019 1.664", "H 4.640 1.404 -0.587", "H 3.643 -0.396 0.888", "H 1.947 -0.230 4.182", "H 1.338 -1.972 2.654", "H -0.320 -0.996 4.070", "H -0.905 1.316 0.518", "H -1.118 -2.584 -0.816", "H -0.022 -3.049 0.400", "H -1.183 -1.843 0.699", "H 0.124 -1.550 -0.346", "H -2.290 -1.577 -2.253", "H -2.174 -2.948 -2.982", "H -0.856 0.025 -2.212", "H -2.025 0.506 -1.333", "H -2.436 -0.190 1.150", "H -2.077 -0.855 2.511"], "the products' complex": ["O 0.034 0.409 0.146", "Ge -1.248 0.328 -1.119", "Ge -2.915 2.022 -0.538", "Ge -1.696 -1.971 -1.842", "Ge -2.101 -0.502 2.773", "F 2.039 -1.232 -0.193", "F -0.343 1.041 -2.557", "N 3.610 0.780 0.522", "O 2.099 -0.438 -2.752", "O 0.647 -3.130 1.015", "O 1.460 2.631 0.719", "H 0.759 -0.263 0.018", "H -2.240 3.083 0.347", "H -4.072 1.351 0.216", "H -3.429 2.659 -1.840", "H -2.367 -2.740 -0.694", "H -0.370 -2.637 -2.239", "H -2.641 -1.905 -3.055", "H -2.644 -1.048 1.444", "H -3.074 -0.867 3.911", "H -0.726 -1.127 3.063", "H -1.967 1.027 2.687", "H 1.404 3.252 -0.022", "H 3.060 -0.086 0.261", "H 2.935 1.575 0.611", "H 4.099 0.637 1.411", "H 2.090 -0.778 -1.826", "H 1.300 0.117 -2.802", "H -0.032 -2.636 1.498", "H 1.183 -2.431 0.563", "H 0.847 1.887 0.480", "H 4.299 0.991 -0.207"], "held point 1": ["O 1.150 -0.013 -1.194", "Ge 0.678 0.805 0.443", "Ge -1.177 -0.630 1.128", "Ge 2.674 0.574 1.836", "Ge 0.059 3.095 -0.144", "F 0.386 2.691 3.215", "F -2.746 1.366 -2.060", "N -1.185 -2.845 -2.237", "O -0.383 0.866 4.736", "O 1.210 -2.721 -0.801", "O -0.901 -0.056 -2.868", "H -0.083 0.015 -2.289", "H -2.066 -0.978 -0.080", "H -0.640 -1.941 1.741", "H -2.039 0.093 2.182", "H 3.401 1.922 2.002", "H 2.320 0.015 3.226", "H 3.637 -0.418 1.144", "H -1.303 3.476 0.467", "H -0.045 3.204 -1.682", "H 1.127 4.095 0.341", "H 1.961 0.373 -1.563", "H -2.007 -3.040 -1.655", "H -0.310 -2.930 -1.660", "H -1.160 -3.505 -3.021", "H -1.231 -1.868 -2.592", "H -0.986 0.322 4.211", "H -0.074 1.605 4.096", "H 1.288 -1.742 -0.928", "H 1.058 -2.831 0.151", "H -1.992 0.809 -2.381", "H -0.623 0.191 -3.764"], "intermediate 2": ["O -0.362 0.463 -1.869", "Ge -0.480 1.095 0.176", "Ge -1.984 -0.761 0.665", "Ge 1.927 0.867 0.492", "Ge -1.396 3.248 -0.516", "F -0.615 1.656 2.149", "F -2.439 0.410 -2.995", "N 0.678 -2.083 -1.834", "O -3.099 2.257 2.826", "O 1.181 -2.795 0.842", "O 3.919 -2.469 0.776", "H 4.055 -1.545 0.507", "H -2.048 -1.786 -0.485", "H -1.510 -1.489 1.941", "H -3.413 -0.234 0.925", "H 2.584 2.265 0.546", "H 2.225 0.158 1.829", "H 2.598 0.068 -0.646", "H -0.771 3.690 -1.857", "H -1.116 4.340 0.537", "H -2.924 3.152 -0.716", "H 0.229 1.046 -2.368", "H 1.565 -2.125 -2.345", "H 0.840 -2.350 -0.833", "H 0.286 -1.101 -1.883", "H 0.017 -2.739 -2.262", "H -3.625 1.620 2.319", "H -2.164 2.038 2.586", "H 2.158 -2.666 0.904", "H 0.800 -2.135 1.441", "H -1.485 0.444 -2.480", "H 4.370 -2.541 1.631"], "held point 2": ["O -0.595 -0.310 2.007", "Ge 0.371 0.927 1.039", "Ge 0.939 2.842 2.459", "Ge 1.937 -0.377 -0.327", "Ge 1.779 3.140 -1.978", "F -1.017 1.514 -0.001", "F -0.175 -3.329 -1.144", "N -0.124 -3.063 1.614", "O -1.139 0.708 -2.607", "O -2.882 -1.179 0.656", "O -1.832 -1.756 -1.740", "H -0.873 0.020 2.877", "H 0.593 2.476 3.914", "H 0.112 4.052 2.000", "H 2.442 3.123 2.319", "H 2.186 -1.709 0.406", "H 3.246 0.422 -0.404", "H 1.363 -0.628 -1.724", "H 1.334 2.033 -3.064", "H 3.284 3.210 -2.539", "H 1.273 4.368 -2.885", "H -0.910 -2.591 -1.445", "H -0.889 -3.607 2.028", "H 0.766 -3.383 2.009", "H -0.260 -2.049 1.828", "H -0.117 -3.202 0.579", "H -0.261 0.941 -2.961", "H -1.130 1.097 -1.708", "H -2.126 -0.804 1.165", "H -3.542 -0.470 0.625", "H -2.267 -1.505 -0.876", "H -1.484 -0.907 -2.125"]}, "run_times": ["search by a learned potential (OrbMol-v2) plus a model of solvation (32 atoms): 948 s on 32 vCPUs (AMD EPYC).", "convergence of saddles, with the descents to their ends, by B3LYP-D4 in C-PCM water, in PySCF, 7 runs (32 atoms): 1,261 to 2,698 s each on 16 vCPUs (AMD EPYC, Intel Xeon).", "relaxation of the lowest candidates by B3LYP-D4 in C-PCM water, in PySCF, 4 runs (32 atoms): 917 to 1,511 s each on 16 vCPUs (AMD EPYC, Intel Xeon).", "vibrations by B3LYP-D4 in C-PCM water, in PySCF, 8 runs (32 atoms): 1,068 to 2,113 s each on 32 vCPUs (AMD EPYC, Intel Xeon).", "def2-TZVPD single points in PySCF, in four functionals in SMD water, and in ωB97M-V also in C-PCM and a vacuum, 10 runs (32 atoms): 1,030 to 1,789 s each on 8 vCPUs (AMD EPYC, Intel Xeon).", "search by a learned potential (OrbMol-v2) plus a model of solvation, 3 runs (12 to 17 atoms): 31 to 483 s each on 16 vCPUs (AMD EPYC).", "relaxation of the lowest candidates by B3LYP-D4 in C-PCM water, in PySCF (15 atoms): 80 s on 8 vCPUs (AMD EPYC).", "vibrations by B3LYP-D4 in C-PCM water, in PySCF, 3 runs (12 to 17 atoms): 124 to 257 s each on 16 vCPUs (AMD EPYC).", "relaxation of the lowest candidates by B3LYP-D4 in C-PCM water, in PySCF, 4 runs (2 to 17 atoms): 12 to 150 s each on 4 vCPUs (AMD EPYC).", "search by a learned potential (OrbMol-v2) plus a model of solvation, 2 runs (2 to 5 atoms): 11 to 15 s each on 4 vCPUs (AMD EPYC).", "vibrations by B3LYP-D4 in C-PCM water, in PySCF, 2 runs (2 to 5 atoms): 7 to 17 s each on 4 vCPUs (AMD EPYC).", "def2-TZVPD single points in PySCF, in four functionals in SMD water, and in ωB97M-V also in C-PCM and a vacuum, 5 runs (2 to 17 atoms): 11 to 275 s each on 4 vCPUs (AMD EPYC)."]}